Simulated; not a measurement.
{"material": "amorphous Ti₀.₆Y₀.₄O₁.₈ on GaN", "family": "amorphous insulators on GaN and silicon carbide", "design": {"channel": "GaN", "host": "Ti", "guest": "Y", "share": 0.4, "nitrogen": 0}, "what": "one periodic stack of amorphous Ti₀.₆Y₀.₄O₁.₈ and GaN(0001), with two interfaces", "formula": "Ga120Ti24Y16H18N120O81", "method": "Quenched from the melt with the learned potential PET-MAD, and partly relaxed in r²SCAN with the channel's inner planes held. The barriers use this stack's line-up, HSE06 edges for the channel, and dielectric-dependent PBE0 edges for the vibrating glass. The channel is two mirrored halves, whose backs are capped with hydrogen and face each other across a gap.", "check_against_measurements": {"summary": "Barriers for holes were compared with 18 photoemission values from three groups, mostly of simple oxides on GaN. A change of insulator within one group's values was 0.63 eV off, against 1.03 eV for predicting no change, but among the metal oxides alone it was hardly better than predicting no change. Barriers for electrons failed the same check (1.6 eV off, no better than no change), and oxynitrides, the interface's own dipole and the other properties are unchecked.", "properties": {"barrier for holes": {"bar": "missed, with an error in a change of 0.63 eV, where 0.5 was allowed and predicting no change gives 1.03", "least_change_taken_as_resolved": "0.65 eV"}}, "failed": {"barrier for electrons": "an error in a change of 1.63 eV, against a bar of 0.50 and 1.60 for predicting no change"}}, "known_limit": "Against 12 measured cases on GaN and SiC, ten of this method's conduction edges were within about 0.8 eV, as often high as low. MgO's was about 3 eV too low, and that of an oxide of Al and Ti 1.5 eV too high. So a change in the barrier for electrons between insulators was no better than predicting none.", "caveats": ["By our own rule, a cell is partly crystallised if its cations' strongest Bragg peak is over half a perfect crystal's. Glassy ones have 0.15 to 0.4 of it, and some lie between.", "The hybrid's gaps of these glasses can miss those of real films by about 2 eV either way. Silica's is 9.9 eV against a measured 8.9 (Afanas'ev and Stesmans, 2000), and MgO's barriers on GaN are 2.3 eV for holes and 0.1 for electrons, against a measured 1.2 and 2.8 (Supardan and colleagues, 2019)."], "against_photoemission": "This very pair wasn't compared. In the check's TiO₂ on GaN, the insulator's conduction edge over the channel's valence edge is 0.53 eV above one group's measured value, and the barrier for holes is 0.34 eV above one group's measured value. This design may miss by another amount.", "quench_ps": 13.8, "partly_crystallised": false, "strongest_bragg_peak_of_the_cations": 0.241, "barriers_ev": {"electrons": 1.119, "holes": 0.814}, "r2scan_gap_at_one_k_point_ev": 2.072, "largest_force_left_ev_angstrom": 0.32, "structure_from_learned_potential": {"lattice_angstrom": [[9.567, 5.524, 0.0], [-9.567, 5.524, 0.0], [0.0, 0.0, 45.333]], "sites_fractional": [["Ga", 0.9998, 0.5025, 0.6182], ["Ga", 0.1679, 0.8382, 0.6186], ["Ga", 0.0017, 0.0022, 0.6192], ["Ga", 0.1717, 0.3396, 0.621], ["Ga", 0.3228, 0.6618, 0.6191], ["Ga", 0.3371, 0.169, 0.6189], ["Ga", 0.5034, 0.5026, 0.616], ["Ga", 0.6645, 0.8334, 0.6202], ["Ga", 0.5016, 0.0036, 0.619], ["Ga", 0.6674, 0.333, 0.6184], ["Ga", 0.8338, 0.668, 0.6198], ["Ga", 0.8416, 0.1712, 0.6195], ["N", 0.1635, 0.6705, 0.6042], ["N", 0.3366, 0.0032, 0.6041], ["N", 0.1695, 0.1715, 0.6061], ["N", 0.3337, 0.5023, 0.6045], ["N", 0.495, 0.8314, 0.6064], ["N", 0.5018, 0.3331, 0.6038], ["N", 0.6696, 0.6711, 0.6044], ["N", 0.8329, 0.9997, 0.6054], ["N", 0.6721, 0.1673, 0.6053], ["N", 0.8323, 0.5008, 0.605], ["N", 0.9994, 0.8353, 0.6048], ["N", 0.0068, 0.3388, 0.6046], ["Ga", 0.1663, 0.6673, 0.5615], ["Ga", 0.3338, 0.0004, 0.5615], ["Ga", 0.1671, 0.1678, 0.5624], ["Ga", 0.3324, 0.4999, 0.5616], ["Ga", 0.4993, 0.8328, 0.5625], ["Ga", 0.5001, 0.3326, 0.5612], ["Ga", 0.6679, 0.668, 0.5616], ["Ga", 0.8332, 0.9998, 0.5622], ["Ga", 0.6678, 0.1666, 0.562], ["Ga", 0.8332, 0.5003, 0.5619], ["Ga", 0.9998, 0.8335, 0.5619], ["Ga", 0.0013, 0.334, 0.5619], ["N", 0.0, 0.5, 0.5475], ["N", 0.1667, 0.8333, 0.5475], ["N", 0.0, 0.0, 0.5475], ["N", 0.1667, 0.3333, 0.5475], ["N", 0.3333, 0.6667, 0.5475], ["N", 0.3333, 0.1667, 0.5475], ["N", 0.5, 0.5, 0.5475], ["N", 0.6667, 0.8333, 0.5475], ["N", 0.5, 0.0, 0.5475], ["N", 0.6667, 0.3333, 0.5475], ["N", 0.8333, 0.6667, 0.5475], ["N", 0.8333, 0.1667, 0.5475], ["Ga", 0.0, 0.5, 0.5043], ["Ga", 0.1667, 0.8333, 0.5043], ["Ga", 0.0, 0.0, 0.5043], ["Ga", 0.1667, 0.3333, 0.5043], ["Ga", 0.3333, 0.6667, 0.5043], ["Ga", 0.3333, 0.1667, 0.5043], ["Ga", 0.5, 0.5, 0.5043], ["Ga", 0.6667, 0.8333, 0.5043], ["Ga", 0.5, 0.0, 0.5043], ["Ga", 0.6667, 0.3333, 0.5043], ["Ga", 0.8333, 0.6667, 0.5043], ["Ga", 0.8333, 0.1667, 0.5043], ["N", 0.1667, 0.6667, 0.4902], ["N", 0.3333, 1.0, 0.4902], ["N", 0.1667, 0.1667, 0.4902], ["N", 0.3333, 0.5, 0.4902], ["N", 0.5, 0.8333, 0.4902], ["N", 0.5, 0.3333, 0.4902], ["N", 0.6667, 0.6667, 0.4902], ["N", 0.8333, 1.0, 0.4902], ["N", 0.6667, 0.1667, 0.4902], ["N", 0.8333, 0.5, 0.4902], ["N", 0.0, 0.8333, 0.4902], ["N", 1.0, 0.3333, 0.4902], ["Ga", 0.1667, 0.6667, 0.447], ["Ga", 0.3333, 1.0, 0.447], ["Ga", 0.1667, 0.1667, 0.447], ["Ga", 0.3333, 0.5, 0.447], ["Ga", 0.5, 0.8333, 0.447], ["Ga", 0.5, 0.3333, 0.447], ["Ga", 0.6667, 0.6667, 0.447], ["Ga", 0.8333, 1.0, 0.447], ["Ga", 0.6667, 0.1667, 0.447], ["Ga", 0.8333, 0.5, 0.447], ["Ga", 0.0, 0.8333, 0.447], ["Ga", 1.0, 0.3333, 0.447], ["N", 0.0, 0.5, 0.4329], ["N", 0.1667, 0.8333, 0.4329], ["N", 0.0, 0.0, 0.4329], ["N", 0.1667, 0.3333, 0.4329], ["N", 0.3333, 0.6667, 0.4329], ["N", 0.3333, 0.1667, 0.4329], ["N", 0.5, 0.5, 0.4329], ["N", 0.6667, 0.8333, 0.4329], ["N", 0.5, 0.0, 0.4329], ["N", 0.6667, 0.3333, 0.4329], ["N", 0.8333, 0.6667, 0.4329], ["N", 0.8333, 0.1667, 0.4329], ["Ga", 0.0, 0.5, 0.3898], ["Ga", 0.1667, 0.8333, 0.3898], ["Ga", 0.0, 0.0, 0.3898], ["Ga", 0.1667, 0.3333, 0.3898], ["Ga", 0.3333, 0.6667, 0.3898], ["Ga", 0.3333, 0.1667, 0.3898], ["Ga", 0.5, 0.5, 0.3898], ["Ga", 0.6667, 0.8333, 0.3898], ["Ga", 0.5, 0.0, 0.3898], ["Ga", 0.6667, 0.3333, 0.3898], ["Ga", 0.8333, 0.6667, 0.3898], ["Ga", 0.8333, 0.1667, 0.3898], ["N", 0.1667, 0.6667, 0.3756], ["N", 0.3333, 1.0, 0.3756], ["N", 0.1667, 0.1667, 0.3756], ["N", 0.3333, 0.5, 0.3756], ["N", 0.5, 0.8333, 0.3756], ["N", 0.5, 0.3333, 0.3756], ["N", 0.6667, 0.6667, 0.3756], ["N", 0.8333, 1.0, 0.3756], ["N", 0.6667, 0.1667, 0.3756], ["N", 0.8333, 0.5, 0.3756], ["N", 0.0, 0.8333, 0.3756], ["N", 1.0, 0.3333, 0.3756], ["H", 0.3333, 1.0, 0.3531], ["H", 0.1667, 0.1667, 0.3531], ["H", 0.3333, 0.5, 0.3531], ["H", 0.5, 0.8333, 0.3531], ["H", 0.6667, 0.6667, 0.3531], ["H", 0.6667, 0.1667, 0.3531], ["H", 0.8333, 0.5, 0.3531], ["H", 0.0, 0.8333, 0.3531], ["H", 1.0, 0.3333, 0.3531], ["Ga", 0.0022, 0.4991, 0.0019], ["Ga", 0.1664, 0.8293, 0.0002], ["Ga", 0.0047, 0.0011, 0.0006], ["Ga", 0.163, 0.3307, 0.9999], ["Ga", 0.3299, 0.6649, 0.9972], ["Ga", 0.3347, 0.168, 0.9992], ["Ga", 0.4977, 0.5002, 0.0007], ["Ga", 0.6671, 0.8345, 0.0001], ["Ga", 0.503, 0.9993, 0.9975], ["Ga", 0.661, 0.3333, 0.0018], ["Ga", 0.8333, 0.6647, 0.0073], ["Ga", 0.8319, 0.1737, 0.9992], ["N", 0.1684, 0.6659, 0.0148], ["N", 0.3345, 0.9994, 0.0123], ["N", 0.1699, 0.1672, 0.0147], ["N", 0.3303, 0.5002, 0.0131], ["N", 0.4971, 0.8293, 0.0132], ["N", 0.4959, 0.3345, 0.0153], ["N", 0.6667, 0.6673, 0.0141], ["N", 0.8358, 0.0036, 0.0128], ["N", 0.663, 0.1673, 0.0145], ["N", 0.8334, 0.4984, 0.0151], ["N", 0.0003, 0.8321, 0.0146], ["N", 0.9983, 0.3321, 0.0151], ["Ga", 0.168, 0.6668, 0.0574], ["Ga", 0.3347, 0.0007, 0.0563], ["Ga", 0.1681, 0.1675, 0.0573], ["Ga", 0.3322, 0.5004, 0.0566], ["Ga", 0.4986, 0.8326, 0.0565], ["Ga", 0.4988, 0.333, 0.0577], ["Ga", 0.6651, 0.6669, 0.0581], ["Ga", 0.834, 0.0012, 0.0566], ["Ga", 0.6659, 0.1658, 0.0572], ["Ga", 0.8335, 0.4982, 0.0585], ["Ga", 0.0019, 0.8349, 0.0582], ["Ga", 0.9997, 0.3324, 0.0576], ["N", 0.0, 0.5, 0.0714], ["N", 0.1667, 0.8333, 0.0714], ["N", 0.0, 0.0, 0.0714], ["N", 0.1667, 0.3333, 0.0714], ["N", 0.3333, 0.6667, 0.0714], ["N", 0.3333, 0.1667, 0.0714], ["N", 0.5, 0.5, 0.0714], ["N", 0.6667, 0.8333, 0.0714], ["N", 0.5, 0.0, 0.0714], ["N", 0.6667, 0.3333, 0.0714], ["N", 0.8333, 0.6667, 0.0714], ["N", 0.8333, 0.1667, 0.0714], ["Ga", 0.0, 0.5, 0.1146], ["Ga", 0.1667, 0.8333, 0.1146], ["Ga", 0.0, 0.0, 0.1146], ["Ga", 0.1667, 0.3333, 0.1146], ["Ga", 0.3333, 0.6667, 0.1146], ["Ga", 0.3333, 0.1667, 0.1146], ["Ga", 0.5, 0.5, 0.1146], ["Ga", 0.6667, 0.8333, 0.1146], ["Ga", 0.5, 0.0, 0.1146], ["Ga", 0.6667, 0.3333, 0.1146], ["Ga", 0.8333, 0.6667, 0.1146], ["Ga", 0.8333, 0.1667, 0.1146], ["N", 0.1667, 0.6667, 0.1287], ["N", 0.3333, 1.0, 0.1287], ["N", 0.1667, 0.1667, 0.1287], ["N", 0.3333, 0.5, 0.1287], ["N", 0.5, 0.8333, 0.1287], ["N", 0.5, 0.3333, 0.1287], ["N", 0.6667, 0.6667, 0.1287], ["N", 0.8333, 1.0, 0.1287], ["N", 0.6667, 0.1667, 0.1287], ["N", 0.8333, 0.5, 0.1287], ["N", 0.0, 0.8333, 0.1287], ["N", 1.0, 0.3333, 0.1287], ["Ga", 0.1667, 0.6667, 0.1719], ["Ga", 0.3333, 1.0, 0.1719], ["Ga", 0.1667, 0.1667, 0.1719], ["Ga", 0.3333, 0.5, 0.1719], ["Ga", 0.5, 0.8333, 0.1719], ["Ga", 0.5, 0.3333, 0.1719], ["Ga", 0.6667, 0.6667, 0.1719], ["Ga", 0.8333, 1.0, 0.1719], ["Ga", 0.6667, 0.1667, 0.1719], ["Ga", 0.8333, 0.5, 0.1719], ["Ga", 0.0, 0.8333, 0.1719], ["Ga", 1.0, 0.3333, 0.1719], ["N", 0.0, 0.5, 0.186], ["N", 0.1667, 0.8333, 0.186], ["N", 0.0, 0.0, 0.186], ["N", 0.1667, 0.3333, 0.186], ["N", 0.3333, 0.6667, 0.186], ["N", 0.3333, 0.1667, 0.186], ["N", 0.5, 0.5, 0.186], ["N", 0.6667, 0.8333, 0.186], ["N", 0.5, 0.0, 0.186], ["N", 0.6667, 0.3333, 0.186], ["N", 0.8333, 0.6667, 0.186], ["N", 0.8333, 0.1667, 0.186], ["Ga", 0.0, 0.5, 0.2292], ["Ga", 0.1667, 0.8333, 0.2292], ["Ga", 0.0, 0.0, 0.2292], ["Ga", 0.1667, 0.3333, 0.2292], ["Ga", 0.3333, 0.6667, 0.2292], ["Ga", 0.3333, 0.1667, 0.2292], ["Ga", 0.5, 0.5, 0.2292], ["Ga", 0.6667, 0.8333, 0.2292], ["Ga", 0.5, 0.0, 0.2292], ["Ga", 0.6667, 0.3333, 0.2292], ["Ga", 0.8333, 0.6667, 0.2292], ["Ga", 0.8333, 0.1667, 0.2292], ["N", 0.1667, 0.6667, 0.2433], ["N", 0.3333, 1.0, 0.2433], ["N", 0.1667, 0.1667, 0.2433], ["N", 0.3333, 0.5, 0.2433], ["N", 0.5, 0.8333, 0.2433], ["N", 0.5, 0.3333, 0.2433], ["N", 0.6667, 0.6667, 0.2433], ["N", 0.8333, 1.0, 0.2433], ["N", 0.6667, 0.1667, 0.2433], ["N", 0.8333, 0.5, 0.2433], ["N", 0.0, 0.8333, 0.2433], ["N", 1.0, 0.3333, 0.2433], ["H", 0.3333, 1.0, 0.2658], ["H", 0.1667, 0.1667, 0.2658], ["H", 0.3333, 0.5, 0.2658], ["H", 0.5, 0.8333, 0.2658], ["H", 0.6667, 0.6667, 0.2658], ["H", 0.6667, 0.1667, 0.2658], ["H", 0.8333, 0.5, 0.2658], ["H", 0.0, 0.8333, 0.2658], ["H", 1.0, 0.3333, 0.2658], ["Y", 0.4713, 0.0285, 0.7481], ["Ti", 0.59, 0.496, 0.8755], ["Ti", 0.1958, 0.6631, 0.8753], ["O", 0.3041, 0.6508, 0.9552], ["O", 0.2375, 0.2788, 0.78], ["Ti", 0.1209, 0.4923, 0.6838], ["Y", 0.906, 0.4232, 0.8551], ["O", 0.9052, 0.6036, 0.9229], ["Ti", 0.3856, 0.43, 0.686], ["O", 0.8506, 0.2268, 0.8288], ["O", 0.9993, 0.4991, 0.6589], ["O", 0.4389, 0.5994, 0.7012], ["O", 0.0407, 0.1145, 0.8548], ["O", 0.5218, 0.517, 0.7686], ["Y", 0.0799, 0.1001, 0.8077], ["O", 0.5014, 0.5084, 0.9597], ["O", 0.1564, 0.1414, 0.7051], ["O", 0.5065, 0.0158, 0.6605], ["O", 0.0735, 0.8666, 0.8109], ["O", 0.464, 0.8422, 0.7303], ["O", 0.3641, 0.1876, 0.9579], ["Y", 0.2566, 0.2644, 0.8706], ["O", 0.0772, 0.5192, 0.9021], ["O", 0.7533, 0.2599, 0.888], ["O", 0.9028, 0.1928, 0.6579], ["O", 0.9376, 0.4624, 0.7127], ["O", 0.8308, 0.7773, 0.8479], ["O", 0.2852, 0.8373, 0.8491], ["O", 0.8853, 0.0717, 0.9197], ["O", 0.2022, 0.6064, 0.7174], ["O", 0.4387, 0.067, 0.8969], ["Ti", 0.8009, 0.9719, 0.7657], ["Y", 0.3949, 0.6303, 0.7491], ["O", 0.348, 0.1621, 0.66], ["Y", 0.8422, 0.2355, 0.731], ["O", 0.1851, 0.1547, 0.9121], ["Y", 0.8131, 0.3734, 0.9317], ["Ti", 0.1998, 0.0064, 0.6836], ["O", 0.6518, 0.3369, 0.8053], ["Ti", 0.0554, 0.1436, 0.9381], ["O", 0.7572, 0.5042, 0.8669], ["Y", 0.2016, 0.964, 0.9252], ["O", 0.3508, 0.0335, 0.7073], ["O", 0.8558, 0.0424, 0.7083], ["O", 0.1816, 0.8759, 0.6581], ["Ti", 0.5142, 0.1661, 0.6817], ["O", 0.7081, 0.4728, 0.7474], ["Ti", 0.6915, 0.9961, 0.9411], ["O", 0.1546, 0.8024, 0.9602], ["O", 0.9869, 0.8741, 0.9012], ["O", 0.8068, 0.1846, 0.9591], ["Ti", 0.058, 0.5476, 0.7465], ["O", 0.2617, 0.3735, 0.8302], ["O", 0.2811, 0.1179, 0.8262], ["Ti", 0.7905, 0.4613, 0.7852], ["Ti", 0.6941, 0.0884, 0.8186], ["Ti", 0.5682, 0.2167, 0.8782], ["O", 0.6581, 0.9275, 0.8419], ["Ti", 0.1585, 0.2161, 0.7438], ["O", 0.1481, 0.0392, 0.7594], ["Ti", 0.1431, 0.644, 0.9383], ["O", 0.6864, 0.6645, 0.8988], ["O", 0.1255, 0.2962, 0.9606], ["O", 0.6901, 0.0657, 0.7733], ["O", 0.547, 0.5395, 0.8402], ["O", 0.9712, 0.1447, 0.7608], ["Ti", 0.0467, 0.8635, 0.7463], ["Ti", 0.2406, 0.5116, 0.8125], ["Ti", 0.9298, 0.7095, 0.828], ["O", 0.4976, 0.4874, 0.6557], ["O", 0.8289, 0.6653, 0.6602], ["Y", 0.4424, 0.3348, 0.809], ["O", 0.7842, 0.6466, 0.7939], ["Y", 0.826, 0.8348, 0.6867], ["O", 0.058, 0.3152, 0.7121], ["O", 0.0103, 0.6815, 0.8633], ["O", 0.7123, 0.6512, 0.7148], ["Y", 0.6401, 0.7364, 0.8167], ["O", 0.1814, 0.5222, 0.7733], ["O", 0.6531, 0.3691, 0.9626], ["O", 0.6366, 0.7781, 0.7658], ["O", 0.0035, 0.5005, 0.9616], ["O", 0.1391, 0.5331, 0.8425], ["O", 0.6545, 0.8328, 0.6609], ["O", 0.8387, 0.9588, 0.8024], ["O", 0.367, 0.6814, 0.8842], ["Y", 0.7651, 0.4932, 0.6918], ["O", 0.6011, 0.3527, 0.9098], ["Y", 0.86, 0.9591, 0.8772], ["O", 0.9251, 0.5449, 0.8149], ["Ti", 0.4928, 0.3546, 0.9404], ["O", 0.3591, 0.9409, 0.7893], ["O", 0.0438, 0.6965, 0.7569], ["Ti", 0.4984, 0.3711, 0.7413], ["O", 0.4271, 0.44, 0.9041], ["O", 0.6695, 0.8359, 0.9593], ["O", 0.0426, 0.8607, 0.7073], ["O", 0.196, 0.3649, 0.6641], ["O", 0.0132, 0.011, 0.6605], ["Ti", 0.2675, 0.9445, 0.8199], ["Ti", 0.0064, 0.1622, 0.6844], ["O", 0.6584, 0.3147, 0.6593], ["Y", 0.4622, 0.8047, 0.6836], ["O", 0.5648, 0.1052, 0.8426], ["Ti", 0.8791, 0.6874, 0.893], ["O", 0.5382, 0.9906, 0.9581], ["O", 0.6306, 0.1825, 0.7139], ["O", 0.2163, 0.7851, 0.9079], ["O", 0.2805, 0.6412, 0.6596], ["O", 0.5172, 0.3541, 0.701], ["O", 0.4713, 0.2976, 0.86], ["O", 0.4095, 0.6543, 0.8065], ["O", 0.0493, 0.0043, 0.9611], ["O", 0.6211, 0.8988, 0.9063], ["Ti", 0.7116, 0.6568, 0.7548], ["O", 0.8972, 0.3925, 0.7665], ["Y", 0.497, 0.6599, 0.9231], ["Y", 0.4865, 0.9113, 0.8725], ["O", 0.8759, 0.8498, 0.751], ["O", 0.33, 0.3774, 0.7297], ["O", 0.4515, 0.2248, 0.7628]]}, "structure_after_r2scan": {"lattice_angstrom": [[9.567, 5.524, 0.0], [-9.567, 5.524, 0.0], [0.0, 0.0, 45.333]], "sites_fractional": [["Ga", 0.0041, 0.5002, 0.6188], ["Ga", 0.1676, 0.8367, 0.6193], ["Ga", 0.0024, 0.0001, 0.6184], ["Ga", 0.171, 0.3377, 0.619], ["Ga", 0.3297, 0.6662, 0.6168], ["Ga", 0.3378, 0.1671, 0.6189], ["Ga", 0.5007, 0.4985, 0.6187], ["Ga", 0.6676, 0.8321, 0.62], ["Ga", 0.5024, 0.0021, 0.6188], ["Ga", 0.6674, 0.3311, 0.6195], ["Ga", 0.8341, 0.6653, 0.621], ["Ga", 0.8409, 0.1702, 0.6185], ["N", 0.1654, 0.6704, 0.6042], ["N", 0.3364, 0.0009, 0.6044], ["N", 0.1706, 0.1693, 0.6056], ["N", 0.336, 0.5021, 0.6043], ["N", 0.5012, 0.8341, 0.6055], ["N", 0.5029, 0.3327, 0.6044], ["N", 0.6677, 0.6657, 0.6055], ["N", 0.8341, 0.9988, 0.6051], ["N", 0.6714, 0.1669, 0.6053], ["N", 0.8347, 0.4986, 0.6062], ["N", 0.9986, 0.8319, 0.605], ["N", 0.0063, 0.3366, 0.6037], ["Ga", 0.1658, 0.6674, 0.5615], ["Ga", 0.3336, 1.0, 0.5617], ["Ga", 0.1674, 0.1673, 0.562], ["Ga", 0.3336, 0.4998, 0.5615], ["Ga", 0.5007, 0.8338, 0.562], ["Ga", 0.5005, 0.3331, 0.5617], ["Ga", 0.6672, 0.6667, 0.5623], ["Ga", 0.8332, 0.9996, 0.562], ["Ga", 0.6674, 0.167, 0.562], ["Ga", 0.8335, 0.5001, 0.5625], ["Ga", 0.9994, 0.8326, 0.5621], ["Ga", 0.0012, 0.3341, 0.5614], ["N", 0.0, 0.5, 0.5475], ["N", 0.1667, 0.8333, 0.5475], ["N", 0.0, 0.0, 0.5475], ["N", 0.1667, 0.3333, 0.5475], ["N", 0.3333, 0.6667, 0.5475], ["N", 0.3333, 0.1667, 0.5475], ["N", 0.5, 0.5, 0.5475], ["N", 0.6667, 0.8333, 0.5475], ["N", 0.5, 0.0, 0.5475], ["N", 0.6667, 0.3333, 0.5475], ["N", 0.8333, 0.6667, 0.5475], ["N", 0.8333, 0.1667, 0.5475], ["Ga", 0.0, 0.5, 0.5043], ["Ga", 0.1667, 0.8333, 0.5043], ["Ga", 0.0, 0.0, 0.5043], ["Ga", 0.1667, 0.3333, 0.5043], ["Ga", 0.3333, 0.6667, 0.5043], ["Ga", 0.3333, 0.1667, 0.5043], ["Ga", 0.5, 0.5, 0.5043], ["Ga", 0.6667, 0.8333, 0.5043], ["Ga", 0.5, 0.0, 0.5043], ["Ga", 0.6667, 0.3333, 0.5043], ["Ga", 0.8333, 0.6667, 0.5043], ["Ga", 0.8333, 0.1667, 0.5043], ["N", 0.1667, 0.6667, 0.4902], ["N", 0.3333, 1.0, 0.4902], ["N", 0.1667, 0.1667, 0.4902], ["N", 0.3333, 0.5, 0.4902], ["N", 0.5, 0.8333, 0.4902], ["N", 0.5, 0.3333, 0.4902], ["N", 0.6667, 0.6667, 0.4902], ["N", 0.8333, 1.0, 0.4902], ["N", 0.6667, 0.1667, 0.4902], ["N", 0.8333, 0.5, 0.4902], ["N", 0.0, 0.8333, 0.4902], ["N", 1.0, 0.3333, 0.4902], ["Ga", 0.1667, 0.6667, 0.447], ["Ga", 0.3333, 1.0, 0.447], ["Ga", 0.1667, 0.1667, 0.447], ["Ga", 0.3333, 0.5, 0.447], ["Ga", 0.5, 0.8333, 0.447], ["Ga", 0.5, 0.3333, 0.447], ["Ga", 0.6667, 0.6667, 0.447], ["Ga", 0.8333, 1.0, 0.447], ["Ga", 0.6667, 0.1667, 0.447], ["Ga", 0.8333, 0.5, 0.447], ["Ga", 0.0, 0.8333, 0.447], ["Ga", 1.0, 0.3333, 0.447], ["N", 0.0, 0.5, 0.4329], ["N", 0.1667, 0.8333, 0.4329], ["N", 0.0, 0.0, 0.4329], ["N", 0.1667, 0.3333, 0.4329], ["N", 0.3333, 0.6667, 0.4329], ["N", 0.3333, 0.1667, 0.4329], ["N", 0.5, 0.5, 0.4329], ["N", 0.6667, 0.8333, 0.4329], ["N", 0.5, 0.0, 0.4329], ["N", 0.6667, 0.3333, 0.4329], ["N", 0.8333, 0.6667, 0.4329], ["N", 0.8333, 0.1667, 0.4329], ["Ga", 0.0, 0.5, 0.3898], ["Ga", 0.1667, 0.8333, 0.3898], ["Ga", 0.0, 0.0, 0.3898], ["Ga", 0.1667, 0.3333, 0.3898], ["Ga", 0.3333, 0.6667, 0.3898], ["Ga", 0.3333, 0.1667, 0.3898], ["Ga", 0.5, 0.5, 0.3898], ["Ga", 0.6667, 0.8333, 0.3898], ["Ga", 0.5, 0.0, 0.3898], ["Ga", 0.6667, 0.3333, 0.3898], ["Ga", 0.8333, 0.6667, 0.3898], ["Ga", 0.8333, 0.1667, 0.3898], ["N", 0.1667, 0.6667, 0.3756], ["N", 0.3333, 1.0, 0.3756], ["N", 0.1667, 0.1667, 0.3756], ["N", 0.3333, 0.5, 0.3756], ["N", 0.5, 0.8333, 0.3756], ["N", 0.5, 0.3333, 0.3756], ["N", 0.6667, 0.6667, 0.3756], ["N", 0.8333, 1.0, 0.3756], ["N", 0.6667, 0.1667, 0.3756], ["N", 0.8333, 0.5, 0.3756], ["N", 0.0, 0.8333, 0.3756], ["N", 1.0, 0.3333, 0.3756], ["H", 0.3333, 1.0, 0.3531], ["H", 0.1667, 0.1667, 0.3531], ["H", 0.3333, 0.5, 0.3531], ["H", 0.5, 0.8333, 0.3531], ["H", 0.6667, 0.6667, 0.3531], ["H", 0.6667, 0.1667, 0.3531], ["H", 0.8333, 0.5, 0.3531], ["H", 0.0, 0.8333, 0.3531], ["H", 1.0, 0.3333, 0.3531], ["Ga", 0.0014, 0.4995, 0.0009], ["Ga", 0.1655, 0.8292, 0.9988], ["Ga", 0.0025, 0.0004, 0.0001], ["Ga", 0.1605, 0.3291, 0.9989], ["Ga", 0.3287, 0.6647, 0.9968], ["Ga", 0.333, 0.1679, 0.9993], ["Ga", 0.4969, 0.5006, 0.0012], ["Ga", 0.6657, 0.8346, 0.0], ["Ga", 0.5021, 0.9998, 0.9978], ["Ga", 0.6604, 0.3332, 0.0015], ["Ga", 0.8324, 0.665, 0.0066], ["Ga", 0.8305, 0.173, 0.9985], ["N", 0.1676, 0.6666, 0.0143], ["N", 0.3328, 0.999, 0.0121], ["N", 0.1676, 0.1665, 0.0144], ["N", 0.328, 0.4993, 0.0129], ["N", 0.4957, 0.8291, 0.0132], ["N", 0.4953, 0.3344, 0.0154], ["N", 0.6664, 0.668, 0.0144], ["N", 0.8344, 0.0034, 0.0128], ["N", 0.6629, 0.1676, 0.0145], ["N", 0.8329, 0.4989, 0.0148], ["N", 0.0003, 0.8323, 0.0141], ["N", 0.9974, 0.3324, 0.0146], ["Ga", 0.1678, 0.667, 0.0569], ["Ga", 0.3342, 0.0003, 0.0561], ["Ga", 0.1677, 0.1676, 0.057], ["Ga", 0.3313, 0.5001, 0.0564], ["Ga", 0.4982, 0.8325, 0.0564], ["Ga", 0.4988, 0.3329, 0.0577], ["Ga", 0.6653, 0.6671, 0.0581], ["Ga", 0.8338, 0.0014, 0.0564], ["Ga", 0.666, 0.166, 0.057], ["Ga", 0.8335, 0.4984, 0.0581], ["Ga", 0.002, 0.835, 0.0578], ["Ga", 0.9995, 0.3325, 0.0571], ["N", 0.0, 0.5, 0.0714], ["N", 0.1667, 0.8333, 0.0714], ["N", 0.0, 0.0, 0.0714], ["N", 0.1667, 0.3333, 0.0714], ["N", 0.3333, 0.6667, 0.0714], ["N", 0.3333, 0.1667, 0.0714], ["N", 0.5, 0.5, 0.0714], ["N", 0.6667, 0.8333, 0.0714], ["N", 0.5, 0.0, 0.0714], ["N", 0.6667, 0.3333, 0.0714], ["N", 0.8333, 0.6667, 0.0714], ["N", 0.8333, 0.1667, 0.0714], ["Ga", 0.0, 0.5, 0.1146], ["Ga", 0.1667, 0.8333, 0.1146], ["Ga", 0.0, 0.0, 0.1146], ["Ga", 0.1667, 0.3333, 0.1146], ["Ga", 0.3333, 0.6667, 0.1146], ["Ga", 0.3333, 0.1667, 0.1146], ["Ga", 0.5, 0.5, 0.1146], ["Ga", 0.6667, 0.8333, 0.1146], ["Ga", 0.5, 0.0, 0.1146], ["Ga", 0.6667, 0.3333, 0.1146], ["Ga", 0.8333, 0.6667, 0.1146], ["Ga", 0.8333, 0.1667, 0.1146], ["N", 0.1667, 0.6667, 0.1287], ["N", 0.3333, 1.0, 0.1287], ["N", 0.1667, 0.1667, 0.1287], ["N", 0.3333, 0.5, 0.1287], ["N", 0.5, 0.8333, 0.1287], ["N", 0.5, 0.3333, 0.1287], ["N", 0.6667, 0.6667, 0.1287], ["N", 0.8333, 1.0, 0.1287], ["N", 0.6667, 0.1667, 0.1287], ["N", 0.8333, 0.5, 0.1287], ["N", 0.0, 0.8333, 0.1287], ["N", 1.0, 0.3333, 0.1287], ["Ga", 0.1667, 0.6667, 0.1719], ["Ga", 0.3333, 1.0, 0.1719], ["Ga", 0.1667, 0.1667, 0.1719], ["Ga", 0.3333, 0.5, 0.1719], ["Ga", 0.5, 0.8333, 0.1719], ["Ga", 0.5, 0.3333, 0.1719], ["Ga", 0.6667, 0.6667, 0.1719], ["Ga", 0.8333, 1.0, 0.1719], ["Ga", 0.6667, 0.1667, 0.1719], ["Ga", 0.8333, 0.5, 0.1719], ["Ga", 0.0, 0.8333, 0.1719], ["Ga", 1.0, 0.3333, 0.1719], ["N", 0.0, 0.5, 0.186], ["N", 0.1667, 0.8333, 0.186], ["N", 0.0, 0.0, 0.186], ["N", 0.1667, 0.3333, 0.186], ["N", 0.3333, 0.6667, 0.186], ["N", 0.3333, 0.1667, 0.186], ["N", 0.5, 0.5, 0.186], ["N", 0.6667, 0.8333, 0.186], ["N", 0.5, 0.0, 0.186], ["N", 0.6667, 0.3333, 0.186], ["N", 0.8333, 0.6667, 0.186], ["N", 0.8333, 0.1667, 0.186], ["Ga", 0.0, 0.5, 0.2292], ["Ga", 0.1667, 0.8333, 0.2292], ["Ga", 0.0, 0.0, 0.2292], ["Ga", 0.1667, 0.3333, 0.2292], ["Ga", 0.3333, 0.6667, 0.2292], ["Ga", 0.3333, 0.1667, 0.2292], ["Ga", 0.5, 0.5, 0.2292], ["Ga", 0.6667, 0.8333, 0.2292], ["Ga", 0.5, 0.0, 0.2292], ["Ga", 0.6667, 0.3333, 0.2292], ["Ga", 0.8333, 0.6667, 0.2292], ["Ga", 0.8333, 0.1667, 0.2292], ["N", 0.1667, 0.6667, 0.2433], ["N", 0.3333, 1.0, 0.2433], ["N", 0.1667, 0.1667, 0.2433], ["N", 0.3333, 0.5, 0.2433], ["N", 0.5, 0.8333, 0.2433], ["N", 0.5, 0.3333, 0.2433], ["N", 0.6667, 0.6667, 0.2433], ["N", 0.8333, 1.0, 0.2433], ["N", 0.6667, 0.1667, 0.2433], ["N", 0.8333, 0.5, 0.2433], ["N", 0.0, 0.8333, 0.2433], ["N", 1.0, 0.3333, 0.2433], ["H", 0.3333, 1.0, 0.2658], ["H", 0.1667, 0.1667, 0.2658], ["H", 0.3333, 0.5, 0.2658], ["H", 0.5, 0.8333, 0.2658], ["H", 0.6667, 0.6667, 0.2658], ["H", 0.6667, 0.1667, 0.2658], ["H", 0.8333, 0.5, 0.2658], ["H", 0.0, 0.8333, 0.2658], ["H", 1.0, 0.3333, 0.2658], ["Y", 0.4604, 0.0124, 0.7492], ["Ti", 0.5818, 0.486, 0.8788], ["Ti", 0.1734, 0.6336, 0.8722], ["O", 0.3048, 0.652, 0.9547], ["O", 0.1409, 0.3051, 0.7786], ["Ti", 0.171, 0.515, 0.6813], ["Y", 0.873, 0.399, 0.8507], ["O", 0.8969, 0.6009, 0.9224], ["Ti", 0.3563, 0.3831, 0.6875], ["O", 0.8342, 0.1941, 0.8335], ["O", 0.033, 0.4972, 0.6587], ["O", 0.3742, 0.5512, 0.7005], ["O", 0.0443, 0.1166, 0.8564], ["O", 0.5121, 0.5021, 0.7717], ["Y", 0.0805, 0.1133, 0.8095], ["O", 0.5032, 0.511, 0.9607], ["O", 0.1803, 0.1717, 0.7002], ["O", 0.5051, 0.0079, 0.6604], ["O", 0.0463, 0.8586, 0.8083], ["O", 0.4675, 0.8319, 0.7307], ["O", 0.3575, 0.1902, 0.9583], ["Y", 0.2467, 0.2923, 0.8733], ["O", 0.0656, 0.5098, 0.9023], ["O", 0.7379, 0.2527, 0.8885], ["O", 0.8947, 0.1924, 0.6571], ["O", 0.903, 0.4544, 0.713], ["O", 0.8145, 0.7652, 0.8489], ["O", 0.2679, 0.8115, 0.844], ["O", 0.8716, 0.0627, 0.9176], ["O", 0.1854, 0.6153, 0.7154], ["O", 0.4193, 0.0546, 0.9002], ["Ti", 0.7725, 0.9596, 0.7714], ["Y", 0.3773, 0.618, 0.7501], ["O", 0.3489, 0.1574, 0.6599], ["Y", 0.839, 0.2355, 0.7265], ["O", 0.1726, 0.1515, 0.9117], ["Y", 0.8134, 0.3736, 0.931], ["Ti", 0.1981, 0.0071, 0.6842], ["O", 0.6712, 0.3319, 0.8109], ["Ti", 0.0417, 0.1371, 0.9374], ["O", 0.7426, 0.4943, 0.866], ["Y", 0.1903, 0.9588, 0.9228], ["O", 0.3456, 0.0267, 0.7078], ["O", 0.867, 0.0425, 0.7037], ["O", 0.1725, 0.8729, 0.6589], ["Ti", 0.5091, 0.1551, 0.6824], ["O", 0.6956, 0.4667, 0.7487], ["Ti", 0.6833, 0.9919, 0.9404], ["O", 0.1549, 0.8035, 0.9586], ["O", 0.98, 0.8696, 0.8991], ["O", 0.8081, 0.1816, 0.9584], ["Ti", 0.0386, 0.5501, 0.7431], ["O", 0.2548, 0.335, 0.8257], ["O", 0.2776, 0.0954, 0.8203], ["Ti", 0.79, 0.4536, 0.7851], ["Ti", 0.6708, 0.0601, 0.8234], ["Ti", 0.5491, 0.2015, 0.8807], ["O", 0.6245, 0.8966, 0.845], ["Ti", 0.1295, 0.2248, 0.7426], ["O", 0.1272, 0.0646, 0.7603], ["Ti", 0.1442, 0.6448, 0.9367], ["O", 0.6767, 0.6546, 0.8999], ["O", 0.1202, 0.2922, 0.9599], ["O", 0.6427, 0.0282, 0.7814], ["O", 0.5224, 0.5187, 0.8438], ["O", 0.9114, 0.1198, 0.7567], ["Ti", 0.0398, 0.8737, 0.751], ["Ti", 0.2066, 0.4678, 0.8073], ["Ti", 0.9115, 0.6998, 0.8272], ["O", 0.4793, 0.4636, 0.6584], ["O", 0.8252, 0.6602, 0.6615], ["Y", 0.4546, 0.3158, 0.8146], ["O", 0.7647, 0.6309, 0.7967], ["Y", 0.8322, 0.8348, 0.6881], ["O", 0.0613, 0.3141, 0.7129], ["O", 0.9956, 0.6667, 0.8623], ["O", 0.6912, 0.6523, 0.7164], ["Y", 0.6114, 0.7108, 0.8195], ["O", 0.167, 0.5446, 0.7713], ["O", 0.6515, 0.3653, 0.9624], ["O", 0.6179, 0.7603, 0.7696], ["O", 0.0041, 0.5031, 0.9608], ["O", 0.116, 0.4892, 0.8419], ["O", 0.6593, 0.8263, 0.6609], ["O", 0.8286, 0.9601, 0.8074], ["O", 0.3445, 0.6554, 0.8828], ["Y", 0.738, 0.4871, 0.6941], ["O", 0.5932, 0.3501, 0.91], ["Y", 0.8538, 0.9599, 0.8742], ["O", 0.9299, 0.5482, 0.8126], ["Ti", 0.4894, 0.3544, 0.9417], ["O", 0.2868, 0.9013, 0.7794], ["O", 0.0005, 0.6847, 0.7544], ["Ti", 0.4863, 0.3559, 0.7454], ["O", 0.418, 0.4348, 0.9071], ["O", 0.6647, 0.8347, 0.9593], ["O", 0.0459, 0.8854, 0.7117], ["O", 0.1907, 0.355, 0.661], ["O", 0.0139, 0.009, 0.6596], ["Ti", 0.2362, 0.9156, 0.8154], ["Ti", 0.0085, 0.1635, 0.6807], ["O", 0.6512, 0.3092, 0.6605], ["Y", 0.479, 0.8103, 0.684], ["O", 0.5449, 0.0887, 0.8462], ["Ti", 0.8721, 0.6833, 0.892], ["O", 0.5359, 0.9936, 0.9585], ["O", 0.6183, 0.1596, 0.7145], ["O", 0.2134, 0.7772, 0.9048], ["O", 0.3076, 0.6618, 0.6573], ["O", 0.5017, 0.3342, 0.7045], ["O", 0.4445, 0.2772, 0.8634], ["O", 0.3784, 0.6082, 0.8043], ["O", 0.0355, 0.9979, 0.9602], ["O", 0.5963, 0.886, 0.9075], ["Ti", 0.7002, 0.6492, 0.7569], ["O", 0.8849, 0.3813, 0.7655], ["Y", 0.4913, 0.6565, 0.9245], ["Y", 0.4485, 0.8899, 0.8756], ["O", 0.8633, 0.8437, 0.7548], ["O", 0.3188, 0.3597, 0.7363], ["O", 0.4519, 0.2146, 0.7681]]}, "definitions": "The barrier for holes is the channel's valence edge less the insulator's, and that for electrons is the insulator's conduction edge less the channel's. By our own rule, the glass's valence edge passes over one filled level for every 20 anions, which in oxides usually puts it 0.2 to 0.7 eV under the highest, and with nitrogen can put it further. Its conduction edge passes over up to as many empty levels that are spread over fewer than ten atoms.", "run_times": ["r²SCAN and HSE06 on the channel's crystal (4 atoms): 11 s on 16 vCPUs (Intel Xeon).", "melt, quench and vibrations of the glass with PET-MAD, 6 runs (98 atoms): 1,936 to 2,183 s each on 4 vCPUs (AMD EPYC).", "r²SCAN relaxation of the glass in the DFT code, 6 runs (98 atoms): 217 to 572 s each on 16 vCPUs (AMD EPYC, Intel Xeon).", "levels of the glass in the DFT code, once with HSE06 and twice with dielectric-dependent PBE0, 6 runs (98 atoms): 278 to 451 s each on 16 vCPUs (AMD EPYC).", "melt and quench of the insulator on the channel with PET-MAD, 10 runs (289 atoms): 900 to 3,690 s each on 16 vCPUs (AMD EPYC, Intel Xeon).", "r²SCAN relaxation of the stack in the DFT code, 10 runs (379 atoms): 328 to 873 s each on 16 vCPUs (AMD EPYC, Intel Xeon)."]}